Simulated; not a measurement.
{"formula": "Ba2LaInTe5", "space_group": "Cmc2_1", "property": "band gap under pressure", "method": {"name": "r²SCAN+rVV10, from cells of slightly less and more volume with the shape and atoms relaxed, at 0 K", "program": "dft", "known_error": "In our tests of r²SCAN on nine mostly stiff crystals without moments, the gap's dE/d ln V was on average 1.0 eV from the measured one and its dE/dP 7 meV per GPa, though a soft crystal's error per GPa can be many times that."}, "notes": ["The slopes leave out spin–orbit coupling, which can change them.", "The remaining notes are on the crystal's structure and ground state.", "Without spin–orbit coupling, a narrow gap in r²SCAN+rVV10 of a compound of Sb, Te, Hg or Tl can be too wide as well as too narrow.", "With spin–orbit coupling a gap in r²SCAN+rVV10 is usually too narrow, so it needn't be nearer the real one than the gap without."], "caution": "Some of these results are doubtful; see the notes after them.", "structure": {"cell": {"a": 4.631, "b": 20.497, "c": 14.202}, "sites": [["Ba", "4a", 0, 0.1173, 0], ["Ba", "4a", 0, 0.1267, 0.3629], ["La", "4a", 0, 0.2083, 0.664], ["In", "4a", 0, 0.4439, 0.2479], ["Te", "4a", 0, 0.0449, 0.6323], ["Te", "4a", 0, 0.2929, 0.0118], ["Te", "4a", 0, 0.3129, 0.3241], ["Te", "4a", 0, 0.3604, 0.6796], ["Te", "4a", 0, 0.496, 0.9203]], "relaxed_in": "r²SCAN+rVV10", "starting_structure": "a calculated one from the Alexandria database"}, "values": {"gap_slope_with_pressure_meV_per_GPa": -23.4, "gap_slope_with_log_volume_eV": 0.72, "least_direct_gap_slope_with_log_volume_eV": 0.72, "hydrostatic_bulk_modulus_GPa": 30.9}, "ground_state": {"method": "r²SCAN+rVV10", "program": "dft", "energy_above_hull_meV_per_atom": 0, "band_gap_eV": 1.0, "band_gap_with_spin_orbit_eV": 0.79, "magnetic_order": "none"}, "notes_on_the_results": {"notes": ["With 2% less and more volume (steps of 0.02 in ln V), and the shape and atoms relaxed, the pressure changes by +0.65 and −0.59 GPa, which is a bulk modulus of 30.9 GPa. Each 1% of volume changes a by 0.19%, b by 0.45% and c by 0.36%.", "The r²SCAN+rVV10 gap changes by −14 meV when squeezed and by +15 meV when stretched, so dE/d ln V is 0.72 eV and dE/dP is −23.4 meV per GPa.", "The gap stays direct, so the least direct gap has nearly the same slope.", "A slope of under 1 eV in the volume is within the method's error, so even its sign is unsure."]}, "run_times": {"this_property": ["r²SCAN+rVV10 relaxation in a fixed cell, 8 runs (18 atoms, 81 k-points): from 13 s (1 step) to 97 s (5 steps) on 16 vCPUs, summing to 7.0 min.", "r²SCAN+rVV10 single point with band energies, 3 runs (18 atoms, bands at 21 k-points): from 12 s to 33 s (both of those: 40 k-points) on 16 vCPUs, summing to 69 s.", "Together these used 2.2 vCPU-hours."]}}